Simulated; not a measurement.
{"formula": "CuMn5Cl12", "space_group": "C2/m", "property": "refractive index and optical absorption", "method": {"name": "r²SCAN+U+rVV10 by independent particles, moved to HSE06's gap, without excitons, local fields, phonons or spin–orbit coupling", "program": "dft", "known_error": "We have no test on magnets, and in our tests on 54 other crystals with direct gaps over 1.2 eV, it missed the refractive index measured below the gap by 3% on average."}, "notes": ["The onsets share the error of HSE06's gap. In our tests on 44 magnetic insulators of 3d metals, HSE06 missed the measured gap, mostly an edge of absorption, by 0.7 eV on average, and was usually too wide.", "Coordinates of k are in the reciprocal axes of the conventional cell.", "The remaining notes are on the crystal's structure and ground state.", "r²SCAN binds monovalent Cu in halides too weakly against divalent Cu and the metal, by 0.3 to 0.5 eV for each Cu atom in our tests against measurement. So it makes the real CuCl, CuBr and CuI unstable, and halides with less Cu too stable.", "r²SCAN+U+rVV10 can choose the wrong magnetic order, or give one to a crystal that really has none."], "caution": "Some of these results are doubtful; see the notes after them.", "values": {"refractive_index_at_long_wavelengths": 1.85, "electronic_permittivity": 3.44, "refractive_index_at_589_nm": 2.06, "refractive_index_at_589_nm_by_polarisation": {"at 40° from c": 1.87, "at 30° from a": 2.02, "along b": 2.27}, "birefringence_at_long_wavelengths": 0.134, "birefringence_at_589_nm": 0.408, "abbe_number": null, "onset_of_direct_absorption_at_1_per_μm_eV": 2.11, "onset_above_band_gap_eV": 0.08, "onset_of_direct_absorption_at_10_per_μm_eV": 7.04, "direct_absorption_at_589_nm_per_μm": 0.9, "efficiency_of_an_ideal_solar_cell_0.5_μm_thick_by_direct_absorption_percent": 16.3}, "structure": {"cell": {"a": 6.422, "b": 10.849, "c": 11.771, "beta": 80.51}, "sites": [["Cu", "2a", 0, 0, 0], ["Mn", "2d", 0, 0.5, 0.5], ["Mn", "4g", 0, 0.3384, 0], ["Mn", "4h", 0, 0.1667, 0.5], ["Cl", "4i", 0.2043, 0, 0.3798], ["Cl", "4i", 0.389, 0, 0.8734], ["Cl", "8j", 0.117, 0.1557, 0.1126], ["Cl", "8j", 0.2043, 0.3328, 0.3787]], "relaxed_in": "r²SCAN+U+rVV10 (U = 1.7 eV on Mn)", "starting_structure": "a calculated one from the Alexandria database"}, "ground_state": {"method": "r²SCAN+U+rVV10", "program": "dft", "energy_above_hull_meV_per_atom": 14, "magnetic_order": "ferrimagnetic", "kind_of_order_is_decided_in_this_method": false}, "notes_on_the_results": {"notes": ["Every transition is moved up by 1.35 eV, which makes the least direct gap 2.10 eV, as in HSE06. The band gap in HSE06 is 2.03 eV, and without phonons nothing is absorbed between the two. The calculated cell is nearly 3 copies of a smaller one, whose bands it folds together, so the least direct gap here may be an indirect gap of that smaller cell.", "The transition across r²SCAN+U+rVV10's least direct gap, at a point near k = (0.43, 0.6, 0.23) in this cell's folded zone, is forbidden or nearly so: its Kane energy 2|p|²/m is under 0.01 eV. No transition at that point up to 3.0 eV higher has a mean Kane energy of 1 eV.", "Some polarisation reaches 1 per μm at 2.10 eV, and at 2.27 eV all of them do, a spread of 0.17 eV. The first polarisation lies along b and the last at 41° from c, 90° apart.", "Up to 9 eV, the mean ε₂, smoothed by 0.1 eV, has peaks of 0.76 at 2.4 eV, 0.58 at 4.1 eV and 0.38 at 6.4 eV.", "Light of 589 nm lies above the direct gap, so the index there is the real part of a complex one, which we haven't tested and which can change fast with the wavelength. The mean index doesn't rise from 656 nm to 486, where it is 1.94 and 1.85, so it has no Abbe number.", "Sunlight (AM1.5G) offers 14.0 mA/cm² above the band gap of 2.03 eV, of which a film 500 nm thick on a mirror, with no reflection at its front, absorbs 10.3 by direct transitions. With only the radiative loss of a perfect absorber with that gap, a film's efficiency would be 16.3%. That is as uncertain as the absorption near the edge.", "The shift exceeds the gap that it corrects, so the strength of the absorption near the edge is uncertain. Where that absorption is strong, the index is uncertain too, even at long wavelengths. In a magnet one shift for all transitions is crude, and those within an ion's own shell, which colour many such crystals, are missing. Local fields would lower the index and the absorption most for light polarised perpendicular to its layers. In our tests on four layered semiconductors, that index less the one within the layers was 0.2 to 0.6 too high, so a large birefringence may be half the real one, and a small one many times too small or of the wrong sign.", "The remaining notes are on the crystal's structure and ground state.", "The magnetic order is undecided, since the lowest states are too close to rank with confidence.", "The gap depends on the order: in r²SCAN+U+rVV10 and on the same k-points, another state, with opposed spins and no net moment, has a gap that is 0.06 eV wider.", "The crystal has moments on Cu, which has no U, and in our tests on such compounds the gap in r²SCAN+U+rVV10 was typically a third of HSE06's."]}, "run_times": {"this_property": ["HSE06 single point with band energies (18 atoms, 24 k-points, bands at 6 k-points, spin-polarised): 1.9 min on 16 vCPUs (Intel Xeon).", "r²SCAN+U+rVV10 single point with independent-particle optics (18 atoms, 128 k-points, 32-point k-mesh for the optics, 202 bands, k·p interpolation between the k-points, spin-polarised): 88 s on 16 vCPUs (Intel Xeon).", "r²SCAN+U+rVV10 single point with independent-particle optics (18 atoms, 128 k-points, 1 k-point for the optics, 52 empty bands, spin-polarised): 88 s on 16 vCPUs (Intel Xeon).", "Together these used 77 vCPU-minutes."]}}